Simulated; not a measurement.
{"formula": "Ti2NiIr", "space_group": "Fm-3m", "property": "surface energy and work function", "of": {"face": "(1 0 0)", "terminations": ["NiIr, with 2 Ti at 1.53 Å beneath it as cut", "2 Ti, with NiIr at 1.53 Å beneath it as cut"]}, "method": {"name": "r²SCAN on a slab", "program": "dft", "known_error": "In our r²SCAN tests, work functions were 0.2 eV too low on average and up to 0.7 (37 faces of 16 crystals), and five elements' mean surface energies within 21% of measurement; compounds' are untested."}, "notes": ["The slab has no spin, so any moment that Ni would take up at the face is left out.", "The surface stress is rough: in our test on one face of a metal, it went from 0.8 to 1.9 N/m with the mesh and the thickness.", "The cut breaks 21.5 Ti–Ir (2.64 Å), 21.5 Ti–Ni (2.64 Å), 10.8 Ni–Ir (3.05 Å) and 10.8 Ti–Ti (3.05 Å) bonds per nm², for the two new faces together.", "The slab's two sides differ, so its energy and stress are their means, and any pair of numbers is in the order of the terminations.", "The slab is bare and stoichiometric. A learned potential (PET-OMat) chose its cut and starting positions, from which r²SCAN relaxed it, with its middle held. A reconstruction may have been missed, and no other thickness was tried.", "The values leave out spin–orbit coupling."], "values": {"mean_surface_energy_J_per_m2": 2.54, "work_function_eV": [4.77, 4.19], "mean_tensile_surface_stress_averaged_over_directions_N_per_m": 2.0, "outer_atoms_move_out_from_slab_middle_A": [{"Ni": -0.21, "Ir": -0.15}, {"Ti": -0.09}]}, "structure": {"cell": {"a": 6.099}, "sites": [["Ti", "8c", 0.25, 0.25, 0.25], ["Ni", "4a", 0, 0, 0], ["Ir", "4b", 0.5, 0.5, 0.5]], "relaxed_in": "r²SCAN", "starting_structure": "a calculated one from the Alexandria database", "slab": {"atoms": 20, "thickness_A": 15.2, "surface_cell": {"a": 4.31, "b": 4.31, "gamma": 90.0}}}, "ground_state": {"method": "r²SCAN", "program": "dft", "energy_above_hull_meV_per_atom": 37, "magnetic_order": "none"}, "notes_on_the_results": {"notes": ["Another cut of this face gives 2.57 J/m²."]}, "run_times": {"this_property": ["The learned potential PET-OMat, first guess at the structure, which DFT may not use (4 atoms): 9 s on 4 vCPUs (AMD EPYC).", "The learned potential PET-OMat, screening and relaxations of candidate slabs, 3 runs (at most 112 atoms): from 37 s (1 face) to 1.7 min (8 faces) on 16 vCPUs, summing to 2.9 min.", "r²SCAN relaxation in a fixed cell, 5 runs (cell with vacuum): from 22 s (28 atoms, 54 k-points, 5 steps) to 1.7 min (40 atoms, 45 k-points, 6 steps) on 16 vCPUs, summing to 4.2 min.", "r²SCAN single point, 6 runs: from 23 s (28 atoms, 117 k-points, cell with vacuum) to 2.2 min (40 atoms, 91 k-points, cell with vacuum) on 16 vCPUs, summing to 5.6 min.", "r²SCAN single point, 4 runs: from 42 s (4 atoms, 3,211 k-points) to 86 s (4 atoms, 3,627 k-points) on 4 vCPUs (Intel Xeon), summing to 4.0 min.", "Together these used 3.7 vCPU-hours.", "These runs were for 5 cuts of its faces together."]}}